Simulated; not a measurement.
{"formula": "Ge2Sb2Se5", "space_group": "P-3m1", "property": "vacancy", "of": {"defect": "Sb vacancy", "ends_as": "Ge on Sb's site beside a vacancy of Ge", "charge": 0}, "method": {"name": "r²SCAN+rVV10 supercell, relaxed in a fixed cell", "program": "dft", "known_error": "In 25 pure metals the vacancy's energy was 0.3 eV from the measured one on average and up to 1.1 eV off, and five vacancies other than O's in compounds with a gap were 0.2 to 1.1 eV too low; no alloy or metallic compound was checked, and of magnetic compounds only two oxides, whose O vacancies were 0.3 and 0.9 eV too high."}, "notes": ["It is in a supercell of 63 atoms that repeats every 10.6 Å.", "This functional tends to spread holes that may really be localised, with a distortion and a deep level, and no starting structure was made to localise a single one.", "Only the neutral defect was calculated, though in a crystal with a gap a charged one may cost less.", "The values leave out spin–orbit coupling."], "caution": "Some of these results are doubtful; see the notes after them.", "values": {"formation_energy_with_its_atom_put_in_its_element_eV": -0.12, "the_same_with_no_atom_moved_eV": 1.3, "element_as": "rhombohedral Sb (space group R-3m)", "change_of_net_moment_muB": null}, "structure": {"cell": {"a": 3.997, "c": 16.174}, "sites": [["Ge", "2d", "1/3", "2/3", 0.0998], ["Sb", "2c", 0, 0, 0.3156], ["Se", "1a", 0, 0, 0], ["Se", "2d", "1/3", "2/3", 0.4114], ["Se", "2d", "1/3", "2/3", 0.8027]], "relaxed_in": "r²SCAN+rVV10", "starting_structure": "a calculated one, made by putting other elements into a structure from the Materials Project or the Crystallography Open Database and relaxing it with the learned potential PET-OMat"}, "ground_state": {"method": "r²SCAN+rVV10", "program": "dft", "energy_above_hull_meV_per_atom": 41, "magnetic_order": "none"}, "notes_on_the_results": {"notes": ["Since its energy is below zero, the perfect crystal would give up some Sb to the element. The energy with no atom moved is rough, since it adds the gain by relaxing as found on the relaxation's coarser k-points.", "Relaxing moves the nearest atoms: 6 Se by between 0.15 Å inwards and 0.07 Å outwards. One Ge atom moves into the empty site and leaves its own, so the defect is an antisite beside a vacancy of Ge. The distances that shorten by 0.4 Å or more, to under 3.6 Å, are 2 Ge–Se from 6.43 to 2.58 Å, 1 Ge–Se from 5.04 to 2.67 Å and 1 Ge–Se from 4.88 to 3.05 Å.", "It has no moment in this cell, where both spins share an odd number of electrons equally, though a lone vacancy would have at least one unpaired. The crystal's gap in r²SCAN+rVV10 is 0.31 eV, and the vacancy leaves 3.0 holes in the valence band or near it. Electrons or holes crowd the band of so small a cell, and an estimate of that, 0.83 eV, has been taken off the energy. Even so, the vacancy's energy can lie 0.5 eV from a lone one's.", "The vacancy is set against the supercell relaxed without it, which lies 0.08 eV under the undistorted crystal. A learned potential (PET-OMat) gave DFT its first guess, and found no other low minimum by pushing the atoms around this vacancy. Five further starting structures for DFT had a new bond between two of the vacancy's anions, or one anion moved into the empty site. Those gave no clearly lower form. The potential also relaxed nearby atoms of other elements into the empty site. Only its lowest result was a further starting structure for DFT, with one Ge moved in from 4.2 Å away. That led to the lowest form. Its lead over the other forms may include the crystal's own gain. No run began with a new bond between the anions around the site that the Ge left, which might lower the form with the moved Ge. A form with the site still empty could persist behind a barrier, which wasn't calculated. Such a search can miss a still lower form. Also relaxed: the same site from its first guess, 0.23 eV higher (its largest move is Ge's 0.19 Å); the same site from a starting structure with an anion in the empty site, 1.56 eV higher (its largest move is Se's 1.81 Å and its shortest new contact is Se–Se at 2.37 Å); the same site from a starting structure with an anion in the empty site, 1.59 eV higher (its largest move is Se's 1.17 Å and its shortest new contact is Se–Se at 2.41 Å). Part of that comparison is only on the relaxation's coarser k-points.", "The remaining notes are on the crystal's structure and ground state.", "In r²SCAN+rVV10, a gap as narrow as this crystal's is often half the real one, or less."]}, "run_times": {"this_property": ["The learned potential PET-OMat, relaxations of a supercell with a vacancy (62 atoms, 1 defect position): 40 s on 16 vCPUs (Intel Xeon).", "r²SCAN+rVV10 relaxation in a fixed cell, 6 runs (62 atoms, 9 k-points): from 79 s (11 steps) to 3.3 min (15 steps) on 16 vCPUs (Intel Xeon), summing to 14 min.", "r²SCAN+rVV10 single point, 14 runs (62 atoms): from 27 s (9 k-points) to 3.4 min (9 k-points, spin-polarised) on 16 vCPUs, summing to 21 min.", "r²SCAN+rVV10 single point, 2 runs (9 atoms): 7 s (168 k-points) and 10 s (63 k-points) on 4 vCPUs.", "r²SCAN+rVV10 relaxation in a fixed cell, 2 runs (9 k-points): 84 s (63 atoms, 7 steps) and 6.6 min (62 atoms, 12 steps) on 16 vCPUs (Intel Xeon).", "r²SCAN+rVV10 single point, 4 runs: from 1.9 min to 6.5 min (both of those: 62 atoms, 9 k-points, spin-polarised) on 16 vCPUs (Intel Xeon), summing to 16 min.", "r²SCAN+rVV10 single point, 2 runs (62 atoms, 9 k-points, spin-polarised): 2.5 to 7.5 min each on 4 vCPUs (Intel Xeon).", "Together these used 16 vCPU-hours.", "Its runs, timed or not, include those on the perfect crystal, but not any shared ones behind its element's energy.", "Besides those, the learned potential PET-OMat, relaxations with an atom of another element moved into the empty site: 10 min on 16 vCPUs (AMD EPYC), for 64 vacancies at once."]}}